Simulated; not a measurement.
{"formula": "Zr3NiIr2Ga3", "space_group": "P-62m", "property": "Bader charges", "method": {"name": "r²SCAN, with Bader's analysis of the density", "program": "our DFT code", "known_error": "In our tests on over 100 crystals, our DFT code's and VASP's mean charges of an element differed by 0.01 e in the median, and by about 0.3 e at most, in perchlorates, where our DFT code's match a calculation with all the electrons."}, "notes": ["A Bader charge is not an oxidation state: in a salt it's usually smaller, and in an alloy it also counts how the atoms share the space.", "Our own script averages the atoms' charges, and gives any maximum of the density on a bond between two like atoms of a non-metal or metalloid to those atoms.", "Electrons between the atoms, as in an electride, count as an atom's unless the density has a maximum there.", "The values leave out spin–orbit coupling."], "values": {"mean_charges_e": {"Zr": 1.68, "Ni": -0.87, "Ir": -1.91, "Ga": -0.12}, "mean_basin_volumes_Å3": {"Zr": 13.2, "Ni": 15.3, "Ir": 23.5, "Ga": 15.9}}, "structure": {"cell": {"a": 7.26, "c": 3.271}, "sites": [["Zr", "3f", 0.3911, 0, 0], ["Ni", "1a", 0, 0, 0], ["Ir", "2d", "1/3", "2/3", 0.5], ["Ga", "3g", 0.7395, 0, 0.5]], "relaxed_in": "r²SCAN", "starting_structure": "a calculated one from the Open Quantum Materials Database"}, "ground_state": {"method": "r²SCAN", "program": "our DFT code", "energy_above_hull_meV_per_atom": 0, "magnetic_order": "none"}, "run_times": {"this_property": ["Our DFT code, r²SCAN single point with Bader charges (9 atoms, 735 k-points): 37 s on 4 vCPUs (AMD EPYC)."]}}